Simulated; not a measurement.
{"formula": "Mg3ZnTe4", "space_group": "P-43m", "property": "point defect", "of": {"defect": "Ho on Zn's site"}, "method": {"name": "r²SCAN+rVV10 supercell at one k-point, searched from several starting structures in PBEsol, corrected for its size, and set against HSE06's band edges, with the 4f electrons of Ho held in the core, as many as Ho³⁺ has", "program": "VASP 6.6.1, with our DFT code for the band edges and the permittivity, and pydefect 0.10.1 for the correction", "known_error": "This sort of defect wasn't checked systematically, but donors' levels deeper than 0.1 eV were 0.4 eV from measured ones on average, and anion vacancies' 0.6 eV; any level at which the 4f shell of Ho gains or loses an electron is missing, and so is any charge that needs one; formation energies were 0.5 eV off for Schottky and Frenkel pairs, nearly all in halides, and a like calculation of neutral oxygen vacancies was 0.8 eV off."}, "notes": ["The 4f electrons of Ho are held in the core, so any band edge, level or trapping that they would bring is left out.", "The remaining notes are on the crystal's structure and ground state.", "The gap in r²SCAN+rVV10 is typically 20 to 30% too narrow, by our tests.", "With spin–orbit coupling a gap in r²SCAN+rVV10 is usually too narrow, so it needn't be nearer the real one than the gap without."], "caution": "Some of these results are doubtful; see the notes after them.", "values": {"host_band_gap_eV": 2.82, "stable_charges": [1, 0], "transition_levels": [{"charges": "+1/0", "above_valence_band_eV": 2.69, "below_conduction_band_eV": 0.13}], "formation_energy_with_fermi_level_at_valence_band_top_eV": {"+1": -0.4, "0": 2.3, "-1": 5.17}, "formation_energy_with_fermi_level_in_mid_gap_eV": 1.01, "growth_for_these_energies": {"favours_the_defect": "most", "chemical_potentials_from_elements_at_0_K_eV": {"Ho": -2.58, "Zn": -0.02}, "in_equilibrium_with": ["the phases into which the crystal would decompose, in its place", "solid MgTe from the Materials Project", "solid HoZn₁₁ (structure by analogy)", "solid Ho₂Te₃ from the Materials Project"]}, "unpaired_electrons_outside_4f_shells": {"+1": 0, "0": 1}}, "structure": {"cell": {"a": 6.351}, "sites": [["Mg", "3c", 0, 0.5, 0.5], ["Zn", "1a", 0, 0, 0], ["Te", "4e", 0.242, 0.242, 0.242]], "relaxed_in": "r²SCAN+rVV10", "starting_structure": "a calculated one from the Alexandria database"}, "ground_state": {"method": "r²SCAN+rVV10", "program": "our DFT code", "energy_above_hull_meV_per_atom": 15, "magnetic_order": "none"}, "notes_on_the_results": {"notes": ["Charges from +1 to −1 were calculated, in a supercell of 48 atoms whose images lie 11.0 Å apart. There, at one k-point, VASP relaxed ten defect structures with PBEsol, and then, with r²SCAN+rVV10, the best at each charge that the defect held. A relaxation stops, often at its first step in the second functional, once it is predicted to gain under 4 meV more in the first or 8 meV in the second, and that gain is counted. One that runs out of steps may have up to 50 meV left. The size correction (after Kumagai and Oba) uses a static permittivity of 8.0.", "Aligned by the mean electrostatic potential, HSE06's valence-band top lies 0.27 eV below r²SCAN+rVV10's, and its conduction-band bottom 0.15 eV above r²SCAN+rVV10's, whose gap is 2.40 eV with the supercell's settings. These values leave out spin–orbit coupling, which narrows the ground state's gap by 0.26 eV. Unless it is said below, a deep level stays put while those edges move, so its depth changes by that edge's shift.", "No negative state was found to be stable in the gap (though the crossing (0/−1) lies only 0.05 eV inside the conduction band).", "At a charge of +1, it has 4 Te at 2.92 Å, where Zn had 4 Te at 2.66 Å. At a charge of 0, with one unpaired electron and 67% of the atoms' spin on one Ho, it has 4 Te at 2.93 to 3.06 Å, where Zn had 4 Te at 2.66 Å, and lies 0.5 Å off the site.", "At a charge of −1 it or the atoms near it can rearrange, but the best such structure that was found misses being stable by 0.05 eV where it comes nearest: it has 4 Te at 2.91 to 3.14 Å and 2 Mg at 3.51 to 3.53 Å, where Zn had 4 Te at 2.66 Å, and lies 0.5 Å off the site, and 3 Mg atoms have moved 0.7 to 0.8 Å towards the defect's site.", "These energies put the crystal 15 meV per atom above its competing phases, which is within the functional's error, so the chemical potentials are those at which those phases coexist.", "With the Fermi level less than 0.40 eV above the valence-band top its energy is below zero, so it would form until it had pushed the Fermi level back.", "Only the nearest neighbours are listed, so longer bonds may be left out. HSE06 often makes so wide a gap too narrow, by a few tenths of an eV or, in the widest, by over 2 eV, so levels may lie further from one edge or both than is given, and one just inside the true gap may be missed. The edges' error also passes into the formation energies of charged states, and of those with a shallow or localised carrier."]}, "run_times": {"this_property": ["Our DFT code, r²SCAN single point, 2 runs (8 atoms): 4 s (32 k-points) and 30 s (256 k-points) on 4 vCPUs (Intel Xeon).", "Our DFT code, r²SCAN single point with band energies, 3 runs (8 atoms): from 7 s (32 k-points, bands at 4 k-points) to 11 s (32 k-points, bands at 19 k-points) on 4 vCPUs (Intel Xeon), summing to 25 s.", "Our DFT code, HSE06 single point (8 atoms, 32 k-points): 23 s on 16 vCPUs (Intel Xeon).", "Our DFT code, r²SCAN DFPT Γ-point phonons, permittivity and Born charges with their ground state (8 atoms, 54 k-points, 96-point k-mesh for the field's response in a reduced basis): 14 min on 4 vCPUs (Intel Xeon).", "pydefect, finite-size charge corrections, 15 runs: 2 s each on 4 vCPUs, summing to 30 s.", "Its runs, timed or not, include those on the perfect crystal, and any on an element, but not those behind its hull of competing phases."]}}